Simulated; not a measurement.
{"formula": "Ni5Pt2Cu2", "space_group": "C2/m", "property": "magnetic ground state among collinear orders", "method": {"name": "r²SCAN", "program": "dft", "known_error": "On metals of V to Ni other than oxides and halides in our tests, it told rightly whether a magnet has a net moment or is an antiferromagnet in 82 of 96, made strong magnets' net moments 14% too large on average, and gave moments to 13 of 22 that have no magnetic order. Its competing phases and elements may have used any of our builds. Put on one zero, their energies agreed within 0.13 meV per atom in nine of ten, but about one magnetic run in fifty ended in another state."}, "notes": ["The moments are spins alone, and a site's is that within a sphere whose radius is about 0.4 of its atom's shortest bond.", "A label such as Ni1 counts that element's sites, in the structure's order.", "The values with spin–orbit coupling rest on a further run, with no atom moved and the spins started along c. All the others leave it out.", "Moments that are too large can reverse the polarisation's sign, as they do in iron.", "In our tests r²SCAN made most magnetic metals' net moments too large, a few by over half. A weak moment can be several times too large, and even a large one may not be real."], "caution": "Some of these results are doubtful; see the notes after them.", "structure": {"cell": {"a": 10.873, "b": 3.606, "c": 5.782, "beta": 108.76}, "sites": [["Ni", "2a", 0, 0, 0], ["Ni", "4i", 0.2233, 0, 0.3246], ["Ni", "4i", 0.3287, 0, 1.0002], ["Pt", "4i", 0.4414, 0, 0.6744], ["Cu", "4i", 0.1164, 0, 0.6749]], "relaxed_in": "r²SCAN", "starting_structure": "a calculated one from the Alexandria database"}, "values": {"magnetic_order": "ferromagnetic", "kind_of_order_is_decided_in_this_method": true, "net_moment_μB_per_formula_unit": 4.28, "magnetisation_T": 0.47, "site_moments_μB": {"Ni1": 0.81, "Ni2": 0.83, "Ni3": 0.79, "Pt": 0.27, "Cu": 0.04}, "spin_polarisation_at_fermi_level_percent": -71, "with_spin_orbit": {"sizes_of_spin_moments_μB": {"Ni": 0.79, "Pt": 0.27}, "net_spin_moment_μB_per_formula_unit": 4.22}, "without_it_on_the_same_k_points": {"sizes_of_spin_moments_μB": {"Ni": 0.81, "Pt": 0.26}, "net_spin_moment_μB_per_formula_unit": 4.26}, "list_of_orders": [{"order": "parallel spins", "energy_meV_per_magnetic_atom": 0}, {"order": "spins opposed in none of the Ni3–Ni3 pairs at 2.49 Å, none of the Ni1–Ni2 pairs at 2.55 Å and all of the Ni2–Ni2 pairs at 2.63 Å", "energy_meV_per_magnetic_atom": 28}, {"order": "spins opposed in all of the Ni3–Ni3 pairs at 2.49 Å, none of the Ni1–Ni2 pairs at 2.55 Å and none of the Ni2–Ni2 pairs at 2.63 Å", "energy_meV_per_magnetic_atom": 50}]}, "ground_state": {"method": "r²SCAN", "program": "dft", "energy_above_hull_meV_per_atom": 52}, "notes_on_the_results": {"notes": ["By their coarse meshes of k-points, the list's energies can be several meV off.", "The polarisation is averaged over about 0.1 eV, and is negative since it favours the minority spin.", "This is the lowest state found from 27 collinear starts. The list's distances and energies, per Ni, are from rougher runs with fewer k-points, on the structure relaxed from parallel spins. With the two compared states relaxed and with the full k-points, the best other state lies 26 meV per Ni higher. The list leaves out further states, from +57 up."]}}